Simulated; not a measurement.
{"material": "amorphous SiO₂/largely crystalline HfO₂ with an oxide layer of 75% Ba and 25% Nb", "family": "dipole layers between amorphous silica and largely crystalline hafnia", "design": {"dopant": "Nb", "codopant": "Ba", "share": 75}, "added_cations_1e14_per_cm2": {"Ba": 5.44, "Nb": 1.81}, "method": "Learned potentials made this structure. NEP89 quenched the two films, and PET-MAD relaxed them, and then, with every mass set to 25 u, melted the middle of the stack at 5000 K, held it at 3200 K for 4.5 ps, cooled it to 1400 K in 9 ps and then to 100 K, and relaxed it. r²SCAN at 500 eV (PAW, Γ point, dipole correction) then relaxed it for up to 12 steps, towards 0.12 eV/Å. Atoms tagged 0 stayed where the potentials put them, and those tagged 2 moved as one body. The undoped stacks' and crystalline oxides' values were calculated beforehand in the DFT code, with the same PAW files. A threshold shift is the vacuum step of a blank, which is the same stack with a layer of HfO₂, less this stack's.", "check_against_measurements": "This method missed its check: for six elements, differences between mean shifts were 0.32 V off, where 0.25 was allowed and predicting no change gives 0.44. That supports a large change's direction, and not its size. The other quantities are unchecked. No measured shift was compared for Ba. No measured shift was compared for Nb.", "limits": "There is no silicon channel, gate metal or fixed charge, and the layer was put at the interface by hand. The potentials have no explicit long-range electrostatics. PET-MAD's energies favour large dipoles more than r²SCAN's do, so it probably exaggerates differences between layers. The slab's free faces can set its gap. The melt's height is fixed by an assumed volume for each oxide, which the added thickness mostly repeats.", "note": "This is one small glass. Its step scatters from glass to glass by 0.6 to 1.2 V, depending on the layer, so only the mean of many is a prediction. A state's shares are as the DFT code divides it among the atoms, and another division would give other shares.", "zero_of_the_shifts": "The blank only adds HfO₂ to HfO₂, which should shift nothing, yet its vacuum step lies 0.26 ± 0.05 V from that of the stack with no layer, for an unknown cause. So the zero of these shifts is unsure by about that much, and those from the blank were mostly more negative than the measured ones.", "threshold_shift_of_all_cells_V": {"mean": -1.18, "standard_error": 0.075, "cells": 127, "mean_from_the_stack_with_no_layer": -0.92}, "r2SCAN": {"vacuum_step_hafnia_less_silica_eV": 0.863, "slab_gap_eV": 3.211, "highest_filled_state_shares": {"Si": 0.0, "O": 0.91, "Hf": 0.04, "Ba": 0.05, "Nb": 0.0}, "lowest_empty_state_shares": {"Si": 0.27, "O": 0.7, "Hf": 0.0, "Ba": 0.03, "Nb": 0.0}, "threshold_shift_V": -2.336, "largest_force_left_eV_per_angstrom": 0.312, "dopants": {"Ba": {"effective_coordination_number": 4.41, "oxygen_bond_angstrom": 2.635, "share_of_its_oxygens_on_Si": 0.35, "share_of_its_oxygens_on_Hf": 0.52}, "Nb": {"effective_coordination_number": 5.25, "oxygen_bond_angstrom": 1.949, "share_of_its_oxygens_on_Si": 0.11, "share_of_its_oxygens_on_Hf": 0.56}}, "Si_O_Si_bridges": 45, "oxygens_on_one_Si": 6, "O_O_bonds": 0}, "structure_from_the_learned_potentials": {"cell_angstrom": [10.5, 10.5, 30.0], "elements": "Si Si O O O O O Si O O Si O O O Si O O O Si O O Si Si O O O O Si O O O O Si O Si O Si O Si O O O O O Si O Si Si Si O O Si Si O O O O O O Si O O O O O Si O Si Si O Si O O O O Hf O Hf Hf Hf O O O O O O Hf Hf Hf O O O Hf Hf Hf O O O O O Hf O O O O Hf Hf O O Hf O Hf O O O Hf Hf O O O Hf Hf O O Hf O Hf Hf O Hf O Hf O O O O O O O O O O O O Ba Ba Nb O Ba O O O O Ba O Nb O O O O O Ba Ba", "tags": "0001110101000000110010010001101100011110110111111000000001011011000101102221221221121121121221121121222211112222121212121211112221221111111122221111111111111111111", "positions_angstrom": [[7.484, 8.54, 6.359], [7.099, 0.85, 6.348], [1.597, 6.34, 6.017], [7.907, 0.331, 12.013], [5.438, 3.358, 11.856], [9.958, 9.661, 13.004], [4.735, 9.194, 9.026], [3.162, 8.602, 11.766], [6.748, 2.186, 5.481], [0.644, 0.624, 11.139], [2.865, 2.581, 6.484], [6.34, 3.605, 7.592], [8.898, 7.745, 6.406], [1.711, 3.65, 6.047], [1.023, 4.974, 6.658], [5.766, 0.5, 7.247], [3.233, 4.71, 12.356], [7.872, 4.295, 12.106], [5.43, 6.338, 6.123], [4.28, 2.982, 5.844], [7.518, 2.338, 10.372], [6.027, 9.98, 8.498], [9.657, 0.68, 8.178], [9.925, 5.204, 13.403], [5.428, 6.012, 7.738], [2.886, 7.628, 7.974], [1.308, 4.886, 8.26], [4.752, 4.39, 13.056], [1.425, 6.184, 10.681], [9.919, 5.189, 6.467], [6.457, 0.071, 9.912], [9.451, 5.816, 10.765], [6.574, 5.019, 8.375], [10.076, 2.051, 8.972], [5.82, 3.424, 6.051], [1.772, 2.856, 10.193], [7.807, 0.735, 10.475], [4.411, 9.424, 12.239], [2.906, 5.656, 11.08], [6.456, 7.503, 5.693], [7.604, 8.584, 13.435], [10.112, 3.199, 11.444], [7.07, 8.876, 7.907], [3.681, 7.055, 11.462], [6.826, 3.636, 11.08], [6.502, 4.805, 9.959], [9.477, 4.648, 11.997], [8.395, 9.968, 13.341], [0.451, 9.538, 11.758], [3.097, 2.569, 8.084], [2.08, 8.963, 5.888], [1.762, 10.338, 6.718], [2.645, 7.499, 6.369], [8.332, 1.097, 7.368], [2.472, 10.2, 8.162], [7.482, 9.965, 5.547], [10.321, 6.966, 8.417], [2.502, 8.979, 10.323], [4.007, 6.961, 5.68], [0.038, 6.84, 10.094], [1.789, 8.969, 12.584], [2.395, 1.121, 5.963], [8.975, 10.492, 9.545], [3.416, 4.811, 9.762], [0.201, 0.15, 7.047], [9.241, 6.435, 7.296], [7.943, 5.784, 7.987], [0.335, 2.136, 10.455], [3.154, 8.936, 8.896], [10.425, 8.366, 10.718], [2.386, 3.795, 9.005], [5.884, 4.93, 5.395], [5.583, 4.143, 22.588], [5.585, 7.644, 22.582], [8.11, 0.65, 22.783], [0.259, 7.63, 20.501], [8.107, 7.648, 22.78], [4.326, 0.643, 24.166], [5.253, 0.669, 20.528], [9.576, 4.146, 24.178], [2.856, 7.64, 22.773], [2.597, 2.28, 17.176], [8.535, 5.995, 17.057], [0.336, 0.656, 22.584], [2.646, 9.714, 17.115], [1.462, 5.895, 20.908], [4.328, 4.141, 24.171], [7.95, 2.368, 19.2], [2.81, 9.395, 19.173], [5.616, 2.395, 24.546], [1.365, 4.118, 19.019], [0.332, 4.144, 22.595], [9.576, 7.647, 24.167], [7.912, 5.731, 18.893], [0.024, 4.144, 20.462], [3.177, 2.389, 24.6], [4.241, 9.354, 20.686], [3.879, 0.708, 19.017], [0.368, 9.398, 24.529], [9.436, 2.334, 20.69], [1.744, 9.394, 23.061], [0.334, 7.642, 22.584], [2.86, 0.646, 22.775], [3.177, 9.391, 24.587], [6.921, 7.619, 18.986], [0.044, 0.611, 20.399], [5.317, 4.182, 20.461], [9.173, 4.003, 18.876], [8.426, 5.902, 24.599], [9.58, 0.647, 24.169], [5.587, 0.654, 22.586], [1.74, 2.394, 23.074], [4.221, 5.896, 20.616], [5.616, 9.394, 24.533], [4.183, 2.456, 20.779], [6.992, 5.896, 23.071], [2.702, 2.418, 19.3], [8.108, 4.147, 22.792], [3.956, 7.656, 18.856], [3.178, 5.896, 24.597], [5.372, 7.591, 20.421], [6.995, 9.398, 23.07], [1.429, 2.38, 20.94], [1.375, 7.72, 18.872], [7.788, 9.52, 19.134], [6.737, 2.448, 20.912], [4.325, 7.641, 24.161], [1.74, 5.891, 23.074], [8.429, 9.397, 24.598], [2.741, 5.891, 18.984], [0.367, 5.898, 24.545], [6.992, 2.397, 23.076], [3.933, 4.093, 18.842], [9.476, 6.101, 20.176], [6.729, 9.419, 20.936], [9.142, 0.685, 18.795], [6.744, 5.819, 20.893], [7.909, 9.585, 17.107], [9.465, 9.205, 20.283], [1.491, 9.43, 20.908], [8.428, 2.396, 24.605], [5.616, 5.895, 24.538], [0.368, 2.393, 24.548], [2.857, 4.142, 22.789], [7.789, 6.314, 14.718], [1.436, 7.86, 16.011], [8.88, 0.579, 16.485], [10.436, 1.866, 16.436], [3.419, 1.386, 12.84], [8.327, 0.431, 14.626], [6.581, 0.684, 19.027], [2.324, 5.825, 17.072], [2.166, 0.756, 14.804], [5.133, 2.863, 16.743], [6.602, 4.1, 18.808], [1.599, 0.768, 16.526], [4.522, 3.382, 14.265], [1.352, 0.691, 18.915], [7.781, 2.064, 17.048], [5.629, 5.713, 13.222], [0.02, 9.938, 16.458], [0.214, 4.305, 16.67], [6.325, 7.652, 11.498]]}, "structure_after_r2SCAN": {"cell_angstrom": [10.5, 10.5, 30.0], "elements": "Si Si O O O O O Si O O Si O O O Si O O O Si O O Si Si O O O O Si O O O O Si O Si O Si O Si O O O O O Si O Si Si Si O O Si Si O O O O O O Si O O O O O Si O Si Si O Si O O O O Hf O Hf Hf Hf O O O O O O Hf Hf Hf O O O Hf Hf Hf O O O O O Hf O O O O Hf Hf O O Hf O Hf O O O Hf Hf O O O Hf Hf O O Hf O Hf Hf O Hf O Hf O O O O O O O O O O O O Ba Ba Nb O Ba O O O O Ba O Nb O O O O O Ba Ba", "tags": "0001110101000000110010010001101100011110110111111000000001011011000101102221221221121121121221121121222211112222121212121211112221221111111122221111111111111111111", "positions_angstrom": [[7.484, 8.54, 6.359], [7.099, 0.85, 6.348], [1.597, 6.34, 6.017], [7.846, 0.162, 11.902], [5.498, 3.422, 11.859], [9.908, 9.576, 12.96], [4.735, 9.194, 9.026], [3.198, 8.54, 11.777], [6.748, 2.186, 5.481], [0.651, 0.568, 11.106], [2.865, 2.581, 6.484], [6.34, 3.605, 7.592], [8.898, 7.745, 6.406], [1.711, 3.65, 6.047], [1.023, 4.974, 6.658], [5.766, 0.5, 7.247], [3.204, 4.657, 12.292], [7.935, 4.391, 12.123], [5.43, 6.338, 6.123], [4.28, 2.982, 5.844], [7.596, 2.361, 10.44], [6.027, 9.98, 8.498], [9.657, 0.68, 8.178], [10.278, 5.1, 13.314], [5.428, 6.012, 7.738], [2.886, 7.628, 7.974], [1.308, 4.886, 8.26], [4.672, 4.326, 13.074], [1.473, 6.193, 10.611], [9.919, 5.189, 6.467], [6.407, 0.245, 9.817], [9.508, 5.774, 10.74], [6.574, 5.019, 8.375], [10.076, 2.051, 8.972], [5.82, 3.424, 6.051], [1.77, 2.824, 10.188], [7.796, 0.738, 10.439], [4.43, 9.329, 12.324], [2.922, 5.633, 11.046], [6.456, 7.503, 5.693], [7.517, 8.589, 13.546], [10.086, 3.13, 11.433], [7.07, 8.876, 7.907], [3.722, 7.011, 11.404], [6.904, 3.67, 11.123], [6.546, 4.8, 9.954], [9.573, 4.626, 12.01], [8.339, 9.926, 13.294], [0.452, 9.486, 11.756], [3.097, 2.569, 8.084], [2.08, 8.963, 5.888], [1.762, 10.338, 6.718], [2.645, 7.499, 6.369], [8.332, 1.097, 7.368], [2.472, 10.2, 8.162], [7.482, 9.965, 5.547], [10.321, 6.966, 8.417], [2.552, 8.984, 10.339], [4.007, 6.961, 5.68], [0.065, 6.821, 10.086], [1.773, 8.842, 12.557], [2.395, 1.121, 5.963], [8.959, 10.472, 9.506], [3.435, 4.782, 9.726], [0.201, 0.15, 7.047], [9.241, 6.435, 7.296], [7.943, 5.784, 7.987], [0.333, 2.096, 10.464], [3.154, 8.936, 8.896], [10.44, 8.352, 10.668], [2.376, 3.779, 9.012], [5.884, 4.93, 5.395], [5.29, 4.065, 22.188], [5.292, 7.566, 22.181], [7.818, 0.572, 22.382], [0.023, 7.56, 20.108], [7.815, 7.57, 22.379], [4.033, 0.566, 23.765], [4.961, 0.586, 20.133], [9.283, 4.068, 23.777], [2.563, 7.562, 22.372], [2.418, 2.121, 16.751], [8.145, 6.028, 16.78], [0.043, 0.578, 22.184], [2.398, 9.619, 16.622], [1.201, 5.805, 20.473], [4.035, 4.064, 23.771], [7.693, 2.323, 18.9], [2.537, 9.31, 18.717], [5.323, 2.318, 24.145], [1.091, 4.02, 18.565], [0.039, 4.066, 22.194], [9.284, 7.569, 23.766], [7.648, 5.63, 18.641], [-0.205, 4.071, 20.058], [2.884, 2.312, 24.2], [3.936, 9.259, 20.248], [3.638, 0.617, 18.577], [0.075, 9.32, 24.128], [9.178, 2.257, 20.321], [1.452, 9.316, 22.661], [0.041, 7.564, 22.183], [2.567, 0.569, 22.375], [2.885, 9.314, 24.186], [6.62, 7.571, 18.559], [-0.18, 0.538, 20.024], [5.0, 4.108, 20.072], [8.899, 3.956, 18.532], [8.134, 5.824, 24.199], [9.287, 0.57, 23.768], [5.294, 0.576, 22.186], [1.448, 2.316, 22.674], [3.915, 5.838, 20.19], [5.323, 9.317, 24.133], [3.881, 2.371, 20.347], [6.7, 5.818, 22.67], [2.42, 2.339, 18.862], [7.815, 4.069, 22.391], [3.732, 7.576, 18.354], [2.885, 5.819, 24.196], [5.059, 7.52, 20.016], [6.702, 9.32, 22.669], [1.155, 2.294, 20.514], [1.122, 7.653, 18.455], [7.526, 9.458, 18.814], [6.434, 2.382, 20.538], [4.032, 7.563, 23.76], [1.447, 5.813, 22.673], [8.136, 9.319, 24.197], [2.444, 5.8, 18.524], [0.074, 5.82, 24.145], [6.699, 2.32, 22.676], [3.66, 4.019, 18.421], [9.218, 6.036, 19.86], [6.427, 9.336, 20.536], [8.887, 0.607, 18.451], [6.441, 5.772, 20.482], [7.621, 9.513, 16.771], [9.208, 9.114, 19.891], [1.229, 9.351, 20.493], [8.136, 2.318, 24.204], [5.323, 5.817, 24.137], [0.075, 2.316, 24.148], [2.564, 4.065, 22.388], [6.414, 7.47, 15.816], [1.005, 7.732, 15.532], [8.716, 0.602, 16.304], [10.239, 1.841, 16.222], [3.43, 1.349, 12.594], [8.19, 0.543, 14.432], [6.33, 0.63, 18.659], [1.991, 5.775, 16.628], [1.768, 0.784, 14.307], [4.995, 2.672, 16.529], [6.331, 4.013, 18.469], [1.379, 0.686, 16.076], [4.357, 3.176, 14.126], [1.107, 0.578, 18.514], [7.591, 2.087, 16.753], [5.445, 5.669, 13.447], [-0.236, 9.897, 16.101], [-0.238, 4.33, 16.126], [6.441, 7.281, 11.767]]}, "run_times": ["melt and quench of 2 cells with the learned potential PET-MAD, 64 runs (163 atoms): 2,901 to 10,385 s each on 4 vCPUs (AMD EPYC, Intel Xeon).", "r²SCAN relaxation, 127 runs (163 atoms): 127 to 1,508 s each on 16 vCPUs (AMD EPYC, Intel Xeon).", "HSE06 single point, 4 runs (163 atoms): 476 to 915 s each on 16 vCPUs (AMD EPYC, Intel Xeon)."]}